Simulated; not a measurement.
{"formula": "Ti2MoGa3", "space_group": "Cmmm", "property": "plasma frequency and Fermi velocity", "method": {"name": "r²SCAN", "program": "The DFT code and BoltzTraP2 26.3.1", "known_error": "In our tests on 28 metals, its plasma frequencies missed the measured ones by 13% in the median and were mostly too high, most of all in the magnets Fe and FeSn, at 1.7 and 2.6 times the measured."}, "notes": ["BoltzTraP2 interpolated the bands from 1319 irreducible k-points. The sums over the Fermi surface are at 300 K, without spin–orbit coupling. The plasma frequency is Drude's, unscreened. All electrons are taken to have one mean free path λ, which isn't calculated. Correlations that make electrons heavier are left out.", "These are the figures of the magnetic order that is given, and can change much with that order."], "caution": "The crystal's structure or ground state is in some doubt; see the notes after the results.", "structure": {"cell": {"a": 4.147, "b": 12.922, "c": 3.448}, "sites": [["Ti", "4i", 0, 0.336, 0], ["Mo", "2c", 0.5, 0, 0.5], ["Ga", "2a", 0, 0, 0], ["Ga", "4j", 0, 0.1582, 0.5]], "relaxed_in": "r²SCAN", "starting_structure": "a calculated one from the Alexandria database"}, "values": {"plasma_frequency_eV": 2.52, "rms_fermi_velocity_1e5_m_per_s": 3.52, "resistivity_times_mean_free_path_1e-16_ohm_m2": 29.6, "lowest_plasma_frequency_eV": 2.39, "highest_plasma_frequency_eV": 2.72, "resistivity_times_mean_free_path_along_best_axis_1e-16_ohm_m2": 25.1, "resistivity_times_mean_free_path_along_worst_axis_1e-16_ohm_m2": 34.0}, "ground_state": {"method": "r²SCAN", "program": "dft", "energy_above_hull_meV_per_atom": 45, "magnetic_order": "antiferromagnetic", "kind_of_order_is_decided_in_this_method": false}, "notes_on_the_results": {"notes": ["The plasma frequency is 2.72 eV along b, 2.44 along c and 2.39 along a, with a root mean square of 2.52. On their own k-mesh, these sums have 0.30 states per eV and atom at the Fermi level.", "The resistivity times λ is 25.1 × 10⁻¹⁶ Ω m² along b, 31.1 along c and 34.0 along a, with a harmonic mean of 29.6.", "The remaining notes are on the crystal's structure and ground state.", "The magnetic order is undecided, since the lowest states are too close to rank with confidence. Only some starts reach its moments, and DFT often gives such a metal moments that the real one lacks, so this one's may not be real."]}, "run_times": {"this_property": ["r²SCAN single point with band energies, 8 runs (12 atoms, 480 k-points, spin-polarised): from 25 s (bands at 77 k-points) to 53 s (bands at 320 k-points) on 16 vCPUs (AMD EPYC), summing to 5.7 min.", "BoltzTraP2, band interpolation and Boltzmann transport, 4 runs (12 atoms, 12 bands): from 5 s (77 irreducible k-points) to 12 s (1,319 irreducible k-points) on 4 vCPUs (AMD EPYC), summing to 28 s.", "Together these used 93 vCPU-minutes."]}}